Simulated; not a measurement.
{"formula": "SbP2O7", "space_group": "Pna2_1", "property": "orbital make-up of the electronic states", "method": {"name": "r²SCAN, with Löwdin's projections of the states", "program": "our DFT code", "known_error": "In our tests on 61 crystals, our DFT code and VASP agreed within 0.05 eV on a centre and 1 point on a share nine times in ten, but another choice of orbitals often changes a share by 10 to 60% of itself, and typically moves a centre by 0.1 eV, or by 0.3 for an early metal's d and 0.7 for a metal's p."}, "notes": ["Our DFT code projects the states on free atoms' orbitals, made orthogonal by Löwdin's method, and our own script averages over energy, so counts and shares are approximate.", "A shell's centre is the mean energy of the middle 80% of its filled states, over all its element's atoms, and its marks are the means around their 10% and 90% points. Its count includes its share of the bonds, so a formally empty shell has one too.", "Energies are from the valence-band top, and states are counted down to −12 eV, or −17 for Sb 5s. A shell may have gaps between its marks, so its centre is a mean and needn't be a level. Weight in a distant band can pull a mark far out, and the centre too.", "The shares of the highest filled and the lowest empty state are means over any states that are degenerate with them. Those within 0.3 eV can differ, since a flatter band nearby can outweigh that state.", "The rest of the states lies in shells that aren't named, such as most elements' outer s, or in no orbital, as between the atoms.", "These states are calculated without spin–orbit coupling, which would split Sb 5p.", "The remaining notes are on the crystal's structure and ground state.", "The gap in r²SCAN is typically 20 to 30% too narrow, by our tests."], "caution": "Some of these results are doubtful; see the notes after them.", "structure": {"cell": {"a": 8.029, "b": 16.246, "c": 8.063}, "sites": [["Sb", "4a", 0.0167, 0.1317, 0], ["Sb", "4a", 0.018, 0.3786, 0.4718], ["P", "4a", 0.0729, 0.5706, 0.3545], ["P", "4a", 0.1078, 0.8121, 0.0995], ["P", "4a", 0.1117, 0.3266, 0.0913], ["P", "4a", 0.1235, 0.0951, 0.3736], ["O", "4a", 0.0069, 0.3271, 0.252], ["O", "4a", 0.0249, 0.0214, 0.3322], ["O", "4a", 0.0332, 0.427, 0.6943], ["O", "4a", 0.0514, 0.1422, 0.5355], ["O", "4a", 0.0588, 0.4091, -0.0032], ["O", "4a", 0.0596, 0.2562, 0.98], ["O", "4a", 0.0771, 0.7196, 0.0742], ["O", "4a", 0.1208, 0.4799, 0.3857], ["O", "4a", 0.1345, 0.8332, 0.2773], ["O", "4a", 0.1384, 0.1593, 0.2373], ["O", "4a", 0.1997, 0.5715, 0.9409], ["O", "4a", 0.2057, 0.834, 0.6277], ["O", "4a", 0.2182, 0.6267, 0.3592], ["O", "4a", 0.245, 0.3357, 0.4876]], "relaxed_in": "r²SCAN", "starting_structure": "a calculated one from the Materials Project"}, "values": {"filled_shells": {"Sb 5s": {"electrons_per_atom": 1.2, "centre_eV": -7.03, "lower_mark_eV": -12.3, "upper_mark_eV": -0.1}, "Sb 5p": {"electrons_per_atom": 1.2, "centre_eV": -6.35, "lower_mark_eV": -9.5, "upper_mark_eV": -2.0}, "P 3p": {"electrons_per_atom": 1.1, "centre_eV": -6.38, "lower_mark_eV": -10.1, "upper_mark_eV": -2.9}, "O 2p": {"electrons_per_atom": 5.0, "centre_eV": -3.89, "lower_mark_eV": -8.2, "upper_mark_eV": -1.5}}, "shares_within_0.3_eV_of_the_valence_band_top_percent": {"O 2p": 63, "Sb 5s": 25, "Sb 5p": 5, "P 3p": 2, "the rest": 4}, "shares_within_0.3_eV_of_the_conduction_band_bottom_percent": {"Sb 5s": 43, "O 2p": 29, "P 3p": 4, "Sb 5p": 1, "the rest": 23}, "shares_of_the_highest_filled_state_percent": {"O 2p": 68, "Sb 5s": 21, "Sb 5p": 6, "P 3p": 2, "the rest": 4}, "shares_of_the_lowest_empty_state_percent": {"Sb 5s": 42, "O 2p": 27, "P 3p": 3, "Sb 5p": 1, "the rest": 26}}, "ground_state": {"method": "r²SCAN", "program": "our DFT code", "energy_above_hull_meV_per_atom": 0, "magnetic_order": "none"}, "notes_on_the_results": {"notes": ["What a shell has below the lowest energy that is counted, as in the 2s bands of N, O and F, is left out, so its count can be short. That limit may run through a band here, so the marks and centres of P 3p may depend on it."]}, "run_times": {"this_property": ["Our DFT code, r²SCAN single point with density of states (80 atoms, 3×3×3 k-mesh, 196-point k-mesh for the density of states): 9.9 min on 16 vCPUs (AMD EPYC)."]}}